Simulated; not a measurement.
{"fragment": "CH3", "formula": "CH3", "face": "Ru(0001)", "about": "Part of a network of reactions for the thermal atomic layer deposition of Ru on itself. The slab was cut from the crystal at rev-vdW-DF2's lattice (a = 2.711, c = 4.276 Å), and is 6.4 Å thick, with its lowest 50% of atoms held. In rev-vdW-DF2's tests of this slab with Cl, CO and an adatom, a finer k-mesh than the energies' moved an energy of adsorption by up to 0.01 eV (0.5%), a wider cell (where the site was the same) by 0.01 eV (0.6%), and more held layers by 0.07 eV (3.3%), where the percentages are of those energies' mean size.", "method": "Plane-wave PAW DFT. rev-vdW-DF2 made the structures and vibrations, from starts that learned potentials proposed, and r²SCAN+rVV10, optB88-vdW and RPBE are single points on those structures. optB88-vdW is close kin to rev-vdW-DF2, so their agreement shows little, and RPBE has no dispersion, so it binds large fragments too weakly. A star marks what is adsorbed. Each fragment is alone in its cell on a clean face, where a film that grows is crowded and rough. Energies are electronic, with no zero-point energy unless they say so. The slab is Ru64, with its lowest 32 atoms held, in a cell of 1.02 nm² by 22.5 Å, with a dipole correction. Its k-mesh is 2×2 shifted for structures and 3×3 shifted for energies, which are extrapolated from a Gaussian smearing of 0.2 eV. Each energy had a search for lower electronic states. rev-vdW-DF2's also tested for a magnet, and the other methods have spin only where it found one. Free molecules and solids were relaxed in rev-vdW-DF2 too, in cells and meshes of their own, and each method has one cutoff for them and the slab. Atoms count as bonded within 1.22 times the sum of their covalent radii plus 0.1 Å, and hollows of different stacking aren't told apart. Wavenumbers are with the slab held still, so by the reduced mass the stretch of a bond to one of its atoms is too low, by up to about half where that atom is much the lighter.", "search": "The learned potential PET-MAD relaxed 32 starts, which were made by docking it at random sites. It then tried 16 changes to the lowest. Another learned potential relaxed 96 more starts. DFT relaxed 4 of the proposed structures.", "known_errors": ["Against 9 binding energies of H, O and small molecules on Ru, Rh and Ir, derived from measurements, the mean absolute error was 0.33 eV (29% of the mean size) in rev-vdW-DF2, 0.49 (43%) in r²SCAN+rVV10, 0.33 (29%) in optB88-vdW and 0.29 (25%) in RPBE. In rev-vdW-DF2, all of them were too strong. RPBE's error is mostly that of NH₃ and two alkanes, which it binds too weakly or not at all. In rev-vdW-DF2, 7 differences between them of over 0.2 eV (0.61 on average) were 25% off, and 100% had the right sign. So rev-vdW-DF2 missed our pass mark (0.2 eV and 25%, with differences under 50% off and 85% right in sign). Trends between faces are barely tested. No measured case had a halogen, a precursor or a large ligand, or was on Mo or a compound.", "A random 75 early fragments were searched again, about three times as hard and from another seed. In rev-vdW-DF2 that found a state over 0.1 eV lower (3% of a mean formation energy) in 6 of them, by at most 0.8 eV. The larger ones among them had had about 50 to 65 starts on PET-MAD, where later ones have 112."], "adsorption_energy_eV": {"reaction": "CH3(g) → CH3*", "unpaired_electrons_in_the_gas": 1, "rev-vdW-DF2": -2.48, "r²SCAN+rVV10": -2.46, "optB88-vdW": -2.33, "RPBE": -1.78, "range": "0.70 eV, 31% of their mean size (0.15 eV without RPBE)", "signs": "agree"}, "formation_energy_eV": {"reaction": "CH4(g) → CH3* + 0.5 H2(g)", "rev-vdW-DF2": -0.02, "r²SCAN+rVV10": -0.12, "optB88-vdW": 0.08, "RPBE": 0.59, "range": "0.71 eV, 351% of their mean size (0.20 eV without RPBE)", "signs": "differ"}, "desorption": {"about": "Whole, by detailed balance with an ideal gas, assuming that every collision sticks with no barrier, on 15 sites a nm². It may react sooner. The adsorbate's atoms vibrate harmonically on a rigid slab, with imaginary modes and those under 50 cm⁻¹ raised to that, which understates the entropy of what is loosely bound.", "°C": [200, 300, 400], "rev-vdW-DF2_zero_point_change_on_adsorbing_eV": 0.09, "free_energy_of_adsorption_at_10_Pa_eV": {"rev-vdW-DF2": [-1.27, -1.02, -0.78], "r²SCAN+rVV10": [-1.25, -1.0, -0.76], "optB88-vdW": [-1.12, -0.87, -0.63], "RPBE": [-0.57, -0.32, -0.08]}, "log10_rate_constant_per_s": {"rev-vdW-DF2": [-9.2, -4.7, -1.6], "r²SCAN+rVV10": [-9.0, -4.5, -1.4], "optB88-vdW": [-7.6, -3.4, -0.5], "RPBE": [-1.7, 1.5, 3.7], "range": [7.5, 6.2, 5.3], "range_without_RPBE": [1.6, 1.3, 1.1]}}, "in_rev-vdW-DF2": {"bonded": "C to 3 Ru", "bonds_to_the_slab_Å": {"C1–Ru(s)": [2.28, 2.29, 2.29]}, "own_bonds_Å": {"C1–H2": 1.12, "C1–H3": 1.12, "C1–H4": 1.12}, "bader_charge_e": -0.29, "bader_charges_e": {"C1": -0.41, "H2": 0.04, "H3": 0.04, "H4": 0.04}, "work_function_eV": {"clean": 5.3, "with_it": 4.92}, "d_band_centre_of_the_bonded_atoms_when_clean_eV": -1.46, "largest_move_of_a_slab_atom_Å": 0.04, "wavenumbers_cm-1": "228 230 373 435 438 470 1168 1280 1281 2699 2751 2753", "poses_and_their_eV_above_it_on_the_structures_mesh": [["C to 3 Ru", 0.0], ["C to 3 Ru", 0.06]], "structure_Å": "C1 0.00 0.00 1.71; H2 -0.90 0.52 2.15; H3 0.00 -1.03 2.15; H4 0.90 0.52 2.15; Ru(s) 0.01 -1.55 0.02; Ru(s) -1.33 0.77 0.02; Ru(s) 1.34 0.77 0.02"}, "run_times": ["a search for a fragment's poses with the learned potential PET-MAD (68 atoms): 67 s on 16 vCPUs (AMD EPYC).", "relaxations with a learned potential, and not DFT (68 atoms): 5 s on one shared H100.", "rev-vdW-DF2 relaxation of a slab, 5 runs (64 to 68 atoms): 29 to 123 s each on 16 vCPUs (AMD EPYC).", "rev-vdW-DF2 single point on a slab, with a search for lower electronic states, 3 runs (64 to 68 atoms): 16 to 310 s each on 16 vCPUs (AMD EPYC).", "r²SCAN+rVV10 single point on a slab, with a search for lower electronic states, 2 runs (64 to 68 atoms): 130 to 157 s each on 16 vCPUs (AMD EPYC).", "optB88-vdW single point on a slab, with a search for lower electronic states, 2 runs (64 to 68 atoms): 32 to 47 s each on 16 vCPUs (AMD EPYC).", "RPBE single point on a slab, with a search for lower electronic states, 2 runs (64 to 68 atoms): 24 to 34 s each on 16 vCPUs (AMD EPYC).", "rev-vdW-DF2 force constants of an adsorbate by finite differences in the DFT code (68 atoms): 269 s on 16 vCPUs (AMD EPYC)."]}